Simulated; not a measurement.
{"formula": "Na2PbSnF6", "space_group": "R3", "property": "orbital make-up of the electronic states", "method": {"name": "r²SCAN, with Löwdin's projections of the states", "program": "our DFT code", "known_error": "In our tests on 61 crystals, our DFT code and VASP agreed within 0.05 eV on a centre and 1 point on a share nine times in ten, but another choice of orbitals often changes a share by 10 to 60% of itself, and typically moves a centre by 0.1 eV, or by 0.3 for an early metal's d and 0.7 for a metal's p."}, "notes": ["Our DFT code projects the states on free atoms' orbitals, made orthogonal by Löwdin's method, and our own script averages over energy, so counts and shares are approximate.", "A shell's centre is the mean energy of the middle 80% of its filled states, over all its element's atoms, and its marks are the means around their 10% and 90% points. Its count includes its share of the bonds, so a formally empty shell has one too.", "What a shell has below the lowest energy that is counted, as in the 2s bands of N, O and F, is left out, so its count can be short.", "Energies are from the valence-band top, and states are counted down to −12 eV, or −17 for Pb 6s and Sn 5s. A shell may have gaps between its marks, so its centre is a mean and needn't be a level. Weight in a distant band can pull a mark far out, and the centre too.", "The shares of the highest filled and the lowest empty state are means over any states that are degenerate with them. Those within 0.3 eV can differ, since a flatter band nearby can outweigh that state.", "The rest of the states lies in shells that aren't named, such as most elements' outer s, or in no orbital, as between the atoms. Most metals' empty p shells aren't projected on, so their neighbours' counts and shares take in part of that weight.", "These states are calculated without spin–orbit coupling, which would split Pb 6p and Sn 5p.", "The remaining notes are on the crystal's structure and ground state.", "Without spin–orbit coupling, the gap in r²SCAN of a halide of Tl or Pb is typically about 10% too narrow.", "With spin–orbit coupling a gap in r²SCAN is usually too narrow, so it needn't be nearer the real one than the gap without."], "values": {"filled_shells": {"Pb 6s": {"electrons_per_atom": 1.8, "centre_eV": -5.34, "lower_mark_eV": -7.1, "upper_mark_eV": -1.3}, "Pb 6p": {"electrons_per_atom": 0.8, "centre_eV": -3.48, "lower_mark_eV": -4.4, "upper_mark_eV": -1.1}, "Sn 5s": {"electrons_per_atom": 1.7, "centre_eV": -2.95, "lower_mark_eV": -6.5, "upper_mark_eV": -0.1}, "Sn 5p": {"electrons_per_atom": 0.9, "centre_eV": -3.09, "lower_mark_eV": -4.5, "upper_mark_eV": -0.1}, "F 2p": {"electrons_per_atom": 5.7, "centre_eV": -3.25, "lower_mark_eV": -4.7, "upper_mark_eV": -2.3}}, "shares_within_0.3_eV_of_the_valence_band_top_percent": {"Sn 5s": 42, "F 2p": 40, "Sn 5p": 11, "Pb 6p": 2, "Pb 6s": 1, "the rest": 3}, "shares_within_0.3_eV_of_the_conduction_band_bottom_percent": {"Pb 6p": 42, "Sn 5p": 28, "F 2p": 9, "Sn 5s": 1, "the rest": 19}, "shares_of_the_highest_filled_state_percent": {"Sn 5s": 46, "F 2p": 39, "Sn 5p": 12, "Pb 6s": 1, "the rest": 1}, "shares_of_the_lowest_empty_state_percent": {"Pb 6p": 41, "Sn 5p": 28, "F 2p": 9, "Sn 5s": 1, "the rest": 21}}, "structure": {"cell": {"a": 6.195, "c": 14.312}, "sites": [["Na", "3a", 0, 0, 0], ["Na", "3a", 0, 0, 0.5007], ["Pb", "3a", 0, 0, 0.2246], ["Sn", "3a", 0, 0, 0.725], ["F", "9b", 0.0424, 0.2719, 0.6231], ["F", "9b", 0.0415, 0.6047, 0.78]], "relaxed_in": "r²SCAN", "starting_structure": "a calculated one from the Alexandria database"}, "ground_state": {"method": "r²SCAN", "program": "our DFT code", "energy_above_hull_meV_per_atom": 36, "magnetic_order": "none"}, "run_times": {"this_property": ["Our DFT code, r²SCAN single point with density of states (10 atoms, 5×5×5 k-mesh, 11×11×11 k-mesh for the density of states): 30 s on 16 vCPUs (Intel Xeon)."]}}